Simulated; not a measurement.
{"formula": "Ca4Ti3O10", "space_group": "I4/mmm", "property": "band gap", "method": {"name": "HSE06, without phonons or spin–orbit coupling, but for the values that name the coupling", "program": "dft", "known_error": "In our tests on 25 oxides of early transition metals to which it gave 2 to 4 eV, HSE06 missed the measured gap, mostly an edge of absorption, by 0.4 eV on average, and was usually too wide."}, "notes": ["Coordinates of k are in the reciprocal axes of the conventional cell."], "caution": "The crystal's structure or ground state is in some doubt; see the notes after the results.", "values": {"band_gap_eV": 3.39, "gap_type": "indirect", "valence_top_at": "zone-boundary point k = (0.5, 0.5, 0)", "conduction_bottom_at": "Γ", "least_direct_gap_eV": 3.87, "least_direct_gap_at": "Γ", "band_gap_with_spin_orbit_eV": 3.39}, "structure": {"cell": {"a": 3.847, "c": 27.157}, "sites": [["Ca", "4e", 0, 0, 0.2968], ["Ca", "4e", 0, 0, 0.4309], ["Ti", "2a", 0, 0, 0], ["Ti", "4e", 0, 0, 0.1435], ["O", "4c", 0, 0.5, 0], ["O", "4e", 0, 0, 0.0709], ["O", "4e", 0, 0, 0.2141], ["O", "8g", 0, 0.5, 0.1418]], "relaxed_in": "r²SCAN", "starting_structure": "a calculated one from the Open Quantum Materials Database"}, "ground_state": {"method": "r²SCAN", "program": "dft", "energy_above_hull_meV_per_atom": 51, "band_gap_eV": 2.29, "magnetic_order": "none"}, "notes_on_the_results": {"notes": ["Spin–orbit coupling doesn't change the gap in r²SCAN on this structure, and so is taken not to change HSE06's.", "The remaining notes are on the crystal's structure and ground state.", "Another structure of this formula, one from the Materials Project in space group Pbca, lies 44 meV per atom below the crystal."]}, "run_times": {"this_property": ["HSE06 single point with band energies (17 atoms, 49 k-points, bands at 4 k-points): 35 s on 16 vCPUs (AMD EPYC).", "r²SCAN+SOC single point with band energies (17 atoms, 49 k-points, with a search for the band edges over many further k-points): 23 s on 16 vCPUs (AMD EPYC).", "Together these used 15 vCPU-minutes.", "Of these, the runs added for a study of the band edges with spin–orbit coupling (methods run: r²SCAN+SOC) used 6.1 vCPU-minutes.", "A calculation may also rest on runs that weren't added for it."]}}